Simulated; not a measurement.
{"formula": "LiCaMgSiN3", "space_group": "C2/m", "property": "phonon spectrum", "method": {"name": "harmonic phonons by finite displacements in r²SCAN", "program": "Our DFT code for the forces and phonopy 4.13 for the interpolation, with our own scripts for the force constants and sums", "known_error": "In our tests of r²SCAN, 11 of 136 crystals with a measured structure had an imaginary mode, and in 7 crystals whose lowest mode was at 20i to 73i cm⁻¹, VASP's lay within 9 cm⁻¹ of it."}, "notes": ["The force constants are from frozen waves at 6 distinct wavevectors, on a superlattice that is at least 11 Å across.", "The LO–TO splitting is from Born charges and ε∞ found by perturbation theory in our DFT code with r²SCAN.", "The optical frequencies at Γ are without the shift of the longitudinal modes.", "The zone's boundary is listed only where a wave doubles the cell.", "The dispersion's lines are in the reciprocal axes of the conventional cell, and run from Γ up to the wave that doubles the primitive cell. A point with * is interpolated, which is least sure for the lowest branches, and can make a real mode imaginary. At ζ = 0 the longitudinal modes have their shift for that direction.", "A negative frequency is an imaginary one.", "Wavevectors q are in the reciprocal axes of the conventional cell. After ≡ comes the shortest equivalent one.", "The remaining notes are on the crystal's structure and ground state.", "The gap in r²SCAN is typically 20 to 30% too narrow, by our tests."], "caution": "Some of these results are doubtful; see the notes after them.", "structure": {"cell": {"a": 5.55, "b": 9.82, "c": 5.984, "beta": 97.03}, "sites": [["Li", "4i", 0.1804, 0, 0.41], ["Ca", "4g", 0, 0.1804, 0], ["Mg", "4h", 0, 0.2648, 0.5], ["Si", "4i", 0.37, 0, 0.8216], ["N", "4i", 0.3081, 0, 0.1102], ["N", "8j", 0.2464, 0.3549, 0.3103]], "relaxed_in": "r²SCAN", "starting_structure": "a calculated one from the Materials Project"}, "values": {"has_imaginary_modes": null, "highest_frequency_cm-1": 990, "optical_frequencies_at_gamma_cm-1": [96, 173, 176, 177, 184, 217, 219, 238, 256, 269, 273, 289, 315, 326, 345, 354, 363, 388, 425, 426, 431, 435, 470, 471, 498, 511, 532, 535, 537, 582, 610, 662, 729, 741, 779, 854, 876, 901, 937], "highest_longitudinal_frequency_at_gamma_cm-1": 983, "frequencies_at_zone_boundary_cm-1": {"q = (1, 0, 1/2) ≡ (0, 1, 1/2)": [-5, 141, 146, 162, 183, 214, 228, 235, 237, 237, 244, 258, 283, 287, 304, 319, 330, 333, 350, 358, 363, 380, 392, 442, 453, 462, 472, 475, 476, 495, 522, 572, 603, 613, 666, 736, 754, 792, 859, 881, 944, 974], "q = (1, 0, 0) ≡ (0, 1, 0)": [98, 115, 128, 148, 170, 188, 210, 218, 225, 239, 248, 267, 288, 292, 297, 312, 313, 317, 359, 377, 384, 388, 400, 419, 452, 467, 469, 483, 514, 519, 542, 544, 594, 623, 666, 713, 744, 783, 873, 880, 934, 990], "q = (1/2, 1/2, 0)": [100, 124, 135, 138, 167, 191, 193, 220, 223, 233, 245, 268, 270, 283, 302, 318, 341, 344, 345, 369, 370, 391, 392, 417, 433, 438, 475, 479, 516, 538, 557, 562, 585, 622, 656, 718, 783, 813, 860, 915, 922, 930], "q = (0, 0, 1/2)": [111, 113, 128, 156, 167, 180, 186, 202, 212, 235, 241, 247, 259, 279, 295, 303, 305, 306, 316, 392, 394, 416, 432, 459, 462, 479, 489, 490, 500, 520, 557, 558, 575, 596, 670, 735, 785, 795, 873, 904, 928, 930], "q = (1/2, 1/2, 1/2)": [120, 130, 138, 171, 188, 189, 196, 208, 212, 241, 256, 257, 278, 289, 292, 301, 320, 340, 347, 360, 368, 394, 403, 424, 439, 470, 485, 494, 505, 526, 537, 548, 576, 601, 652, 753, 801, 801, 861, 880, 930, 943]}, "dispersion_cm-1": {"(ζ, 0, 0)": {"ζ = 0": [0, 0, 0, 96, 176, 177, 184, 188, 219, 236, 238, 256, 273, 278, 289, 315, 326, 347, 363, 388, 410, 425, 426, 435, 440, 470, 471, 498, 512, 532, 535, 561, 582, 610, 662, 736, 779, 806, 876, 901, 908, 937], "ζ = 1/2*": [98, 129, 136, 144, 162, 193, 200, 223, 227, 237, 238, 253, 260, 278, 286, 334, 342, 344, 352, 370, 380, 381, 415, 419, 423, 439, 467, 479, 517, 539, 550, 564, 588, 622, 655, 718, 781, 820, 877, 888, 922, 937], "ζ = 1": [98, 115, 128, 148, 170, 188, 210, 218, 225, 239, 248, 267, 288, 292, 297, 312, 313, 317, 359, 377, 384, 388, 400, 419, 452, 467, 469, 483, 514, 519, 542, 544, 594, 623, 666, 713, 744, 783, 873, 880, 934, 990]}, "(0, ζ, 0)": {"ζ = 0": [0, 0, 0, 96, 173, 176, 184, 197, 217, 219, 238, 268, 269, 273, 315, 326, 345, 354, 363, 381, 388, 425, 426, 431, 449, 470, 471, 506, 511, 532, 535, 537, 589, 610, 662, 729, 741, 779, 854, 901, 937, 983], "ζ = 1/2*": [63, 89, 121, 135, 140, 188, 210, 213, 217, 236, 237, 258, 264, 279, 305, 311, 316, 355, 367, 376, 381, 413, 414, 431, 450, 472, 477, 485, 512, 522, 539, 543, 591, 617, 665, 723, 741, 781, 860, 894, 935, 987], "ζ = 1": [98, 115, 128, 148, 170, 188, 210, 218, 225, 239, 248, 267, 288, 292, 297, 312, 313, 317, 359, 377, 384, 388, 400, 419, 452, 467, 469, 483, 514, 519, 542, 544, 594, 623, 666, 713, 744, 783, 873, 880, 934, 990]}, "(0, 0, ζ)": {"ζ = 0": [0, 0, 0, 96, 176, 177, 179, 184, 219, 238, 240, 256, 273, 283, 289, 315, 326, 346, 354, 363, 388, 425, 426, 435, 470, 471, 483, 498, 519, 532, 535, 574, 582, 610, 662, 735, 779, 784, 876, 901, 923, 937], "ζ = 1/4*": [66, 72, 114, 123, 174, 175, 180, 184, 213, 234, 239, 266, 269, 280, 286, 300, 322, 331, 339, 364, 395, 424, 426, 455, 466, 480, 482, 496, 502, 528, 542, 564, 579, 609, 665, 735, 782, 790, 874, 903, 925, 935], "ζ = 1/2": [111, 113, 128, 156, 167, 180, 186, 202, 212, 235, 241, 247, 259, 279, 295, 303, 305, 306, 316, 392, 394, 416, 432, 459, 462, 479, 489, 490, 500, 520, 557, 558, 575, 596, 670, 735, 785, 795, 873, 904, 928, 930]}}, "density_of_states": {"bin_width_cm-1": 50, "percent_of_modes": [0, 2, 6, 8, 10, 9, 9, 8, 8, 8, 7, 4, 3, 2, 2, 4, 1, 4, 4, 1], "percent_imaginary": "<0.1"}, "mean_frequency_cm-1": null, "zero_point_energy_meV_per_atom": null, "vibrational_entropy_J_per_K_mol_atoms": null, "isochoric_heat_capacity_J_per_K_mol_atoms": null}, "ground_state": {"method": "r²SCAN", "program": "our DFT code", "energy_above_hull_meV_per_atom": 3, "magnetic_order": "none"}, "notes_on_the_results": {"notes": ["It isn't settled whether any mode is imaginary. The lowest calculated mode is 5i cm⁻¹ at q = (1, 0, 1/2) ≡ (0, 1, 1/2). That mode's stiffness is within the calculation's noise of zero. It has 56% of its kinetic energy on N, 18% on Ca and 17% on Mg. N moves furthest.", "The sums over the modes don't count as values, since they need every mode to be real, which is in doubt. With every imaginary mode taken as a real one of the same size, the sums over the zone give a mean frequency of 433 cm⁻¹, a zero-point energy of 80.5 meV per atom, and at 298 K an entropy of 15.2 and a heat capacity of 17.4 J/(K·mol of atoms). The lowest gap in the spectrum runs from 624 to 646 cm⁻¹."]}, "run_times": {"this_property": ["Our DFT code, r²SCAN single point, 101 runs: from 5 s (14 atoms, 4×4×4 k-mesh) to 50 s (28 atoms, 32 k-points) on 4 vCPUs, summing to 34 min.", "Our DFT code, r²SCAN single point, 3 runs: from 4 s (14 atoms, 4×4×4 k-mesh) to 11 s (28 atoms, 32 k-points) on 16 vCPUs (AMD EPYC), summing to 25 s.", "Our DFT code, r²SCAN single point, 2 runs (28 atoms, 32 k-points): 3 s each on one H100 GPU.", "Our DFT code, r²SCAN DFPT permittivity and Born charges with their ground state (14 atoms, 60 k-points, further k-points of its own for the field's response): 11 s on 16 vCPUs (AMD EPYC).", "phonopy, phonon spectrum and thermal properties from given force constants (14 atoms): 24 s on 4 vCPUs (Intel Xeon).", "phonopy, phonon density of states from given force constants (14 atoms): 5 s on 4 vCPUs (AMD EPYC).", "phonopy, phonon dispersion from given force constants (14 atoms): 2 s on 4 vCPUs (Intel Xeon).", "Together these used 2.4 vCPU-hours and 6 s of an H100."]}}